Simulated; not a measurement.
{"conductor": "Co (hcp)", "space_group": "P6_3/mmc (194)", "shape": "a free-standing wire along [0001]", "atoms_in_the_bare_cut's_repeat": "Co33", "nominal_diameter_nm_at_PBEsol's_lattice": 1.05, "series": ["The wires of Co (hcp) along [0001]"], "about": "The ballistic conductance counts the channels that are open along the current, with the atoms at rest. It's the most that this perfect periodic structure could pass, with ideal contacts, and isn't a resistivity: a real line conducts far less once it's longer than a mean free path, and roughness can scatter its surface's states most.", "method": "Plane-wave PAW DFT in VASP, in PBEsol, r²SCAN and RPBE, at 450 eV, with the datasets Co, about 11 Å of vacuum and no dipole correction. The structure is PBEsol's, and in r²SCAN and RPBE it's scaled evenly to that method's own bulk volume, without being relaxed again. The self-consistent run, which gives the work function, has a Gaussian smearing of 0.06 eV, and k-points that span 60 Å or more. In its fixed potential we took the bands and their slopes at 48 k-points in PBEsol, on a mesh that is 3 times as fine near the Fermi level. Our own script then continued each level linearly across its cell of that mesh, found the chemical potential at 300 K, and averaged the number of open channels over the electrons' energies. The bulk's values are calculated likewise, along the same direction. The nominal diameter and cross-section are those of a cylinder that holds the conductor's atoms at the bulk's mean volume for an atom. The excess energy is at 0 K, over as much of the bulk crystal as its atoms make. 1 fΩ m² is 10⁻¹⁵ Ω m², and one quantum is 77.5 µS.", "structure_found_by": "Of the round cuts of about this diameter through the crystal, we took the one that breaks the fewest bonds for its girth, by a count of bonds and not by DFT. It keeps PBEsol's bulk lattice along its axis, in the shortest repeat. PBEsol relaxed all its atoms, both as cut and from a shaken start with no symmetry. The shaken one ended no lower, to within 10 meV, so PBEsol then relaxed the other. Longer repeats and other packings weren't searched, so it needn't be the lowest form, and a real wire might reconstruct or break up. PBEsol's relaxation has 0.1 eV of smearing, and k-points that span 40 Å or more. With those it also tried a start with parallel moments and one with mixed signs. As in the bulk, it was relaxed with moments, and the lowest state was kept. The other methods start from its moments. Each method's final run also started from larger moments, whose state is taken, with no further relaxation, if it's over 3 meV lower. Another magnetic order may be lower still.", "tests": "Our sums gave free electrons' exact conductance within 1% in one, two and three dimensions, but they can miscount at a node or a small gap, usually upwards, unless the mesh there is very fine. Several metals' bulk conductances are within about 1% of those that a second code, our DFT code, gave by another method, and CoSi's and CuAl2's within 3%. A finer mesh moved most tested bulks' by at most about 1%. In six wires, of Cu, Ru, Mo, NiAl, CoSi and NbAs, a cutoff of 600 eV, 5 Å more vacuum or denser k-points in the self-consistent run moved r²SCAN's conductance by at most 1.3%, its excess energy by 0.2% and its work function by 0.09 eV (2%). Two other settings matter more. ", "lab_check": "The conductance hasn't been checked against measurements. The work functions missed our check, on 24 clean faces of ten elements, in films of 1.5 nm or more, against Derry, Kern and Worth's recommended values (as arXiv:1902.07811 quotes them). On average r²SCAN's were 0.28 eV (5.9%) off, PBEsol's 0.20 eV (4.2%) and RPBE's 0.41 eV (8.7%), mostly too low, where our mark was 5%. Their changes between faces were 38 to 43% off, against a mark of 35%, though about 89% had the right sign.", "doubts": ["Some of these results are doubtful; see the notes after them."], "results": {"PBEsol": {"ballistic_conductance_along": {"[0001]": {"in_quanta_of_2e2_over_h": 9.72, "per_area_of_the_cross_section_per_fOhm_m2": 0.875, "the_bulk's_per_fOhm_m2": 1.39, "over_the_bulk's": 0.631, "quanta_with_the_chemical_potential_shifted_by_eV": {"-0.2": 9.34, "-0.1": 9.99, "+0.1": 9.08, "+0.2": 9.74}, "percent_in_the_up_spin": 43, "conductivity_over_the_bulk's_if_all_states_had_one_lifetime": 0.554}}, "density_of_states_at_the_chemical_potential_per_eV_and_atom_of_the_conductor": 0.841, "the_bulk's_density_of_states": 0.832, "work_function_eV": 4.49, "excess_energy_eV_per_atom": 0.748, "excess_energy_per_nominal_surface_J_m2": 3.03, "moments_in_the_atoms'_spheres_muB": {"least": 1.56, "most": 2.04, "sum": 57.18}}, "r²SCAN": {"lengths_scaled_by": 1.0093, "ballistic_conductance_along": {"[0001]": {"in_quanta_of_2e2_over_h": 9.83, "per_area_of_the_cross_section_per_fOhm_m2": 0.869, "the_bulk's_per_fOhm_m2": 1.37, "over_the_bulk's": 0.636, "quanta_with_the_chemical_potential_shifted_by_eV": {"-0.2": 7.9, "-0.1": 9.21, "+0.1": 11.1, "+0.2": 10.8}, "percent_in_the_up_spin": 53, "conductivity_over_the_bulk's_if_all_states_had_one_lifetime": 0.679}}, "density_of_states_at_the_chemical_potential_per_eV_and_atom_of_the_conductor": 0.747, "the_bulk's_density_of_states": 0.786, "work_function_eV": 4.44, "excess_energy_eV_per_atom": 0.651, "excess_energy_per_nominal_surface_J_m2": 2.59, "moments_in_the_atoms'_spheres_muB": {"least": 1.76, "most": 2.19, "sum": 62.73}}, "RPBE": {"lengths_scaled_by": 1.0247, "ballistic_conductance_along": {"[0001]": {"in_quanta_of_2e2_over_h": 8.24, "per_area_of_the_cross_section_per_fOhm_m2": 0.707, "the_bulk's_per_fOhm_m2": 1.34, "over_the_bulk's": 0.529, "quanta_with_the_chemical_potential_shifted_by_eV": {"-0.2": 8.86, "-0.1": 9.08, "+0.1": 10.4, "+0.2": 10.3}, "percent_in_the_up_spin": 36, "conductivity_over_the_bulk's_if_all_states_had_one_lifetime": 0.465}}, "density_of_states_at_the_chemical_potential_per_eV_and_atom_of_the_conductor": 0.784, "the_bulk's_density_of_states": 0.903, "work_function_eV": 4.2, "excess_energy_eV_per_atom": 0.581, "excess_energy_per_nominal_surface_J_m2": 2.24, "moments_in_the_atoms'_spheres_muB": {"least": 1.65, "most": 2.07, "sum": 58.99}}}, "agreement_on_the_conductance_per_area": {"[0001]": {"range_across_methods_as_percent_of_their_mean": 21, "it_is": "below the bulk's in every method"}}, "inside_the_wire": {"about": "In PBEsol. The shares of the conductance along [0001] weigh each state by its projections on the atoms' spheres, which favour d orbitals.", "a_bond_joins_atoms_of_the_ideal_cut_within_A": 2.92, "percent_of_the_bulk's_bonds_lost": 22, "mean_change_in_a_bond's_length_percent": -1.2, "widest_distance_across_between_nuclei_A": 9.7, "percent_of_atoms_that_lost_a_bond": 70, "percent_of_the_conductance_on_those": 68}, "structure_in_PBEsol": {"repeat_A": [[3.9624, 0.0, 0.0]], "currents'_directions": {"[0001]": [1.0, 0.0, 0.0]}, "atoms_A": [["Co", 2.972, 5.742, 9.377], ["Co", 0.991, 4.503, 8.662], ["Co", 0.991, 6.962, 8.672], ["Co", 0.991, 5.741, 10.787], ["Co", 2.972, 4.501, 7.258], ["Co", 2.972, 3.286, 9.362], ["Co", 2.972, 6.949, 7.249], ["Co", 0.991, 5.718, 6.553], ["Co", 2.972, 4.502, 11.487], ["Co", 0.991, 3.284, 10.768], ["Co", 2.972, 8.214, 9.341], ["Co", 2.972, 6.946, 11.536], ["Co", 0.991, 3.266, 6.545], ["Co", 0.991, 2.051, 8.649], ["Co", 0.991, 8.202, 10.798], ["Co", 2.972, 2.124, 7.288], ["Co", 0.991, 8.192, 6.555], ["Co", 2.972, 5.733, 5.129], ["Co", 0.991, 4.523, 12.911], ["Co", 0.991, 9.33, 8.65], ["Co", 2.972, 2.059, 11.494], ["Co", 0.991, 6.906, 12.848], ["Co", 2.972, 3.373, 5.183], ["Co", 2.972, 9.325, 7.296], ["Co", 2.972, 0.925, 9.423], ["Co", 2.972, 5.731, 13.521], ["Co", 0.991, 4.505, 4.538], ["Co", 2.972, 9.209, 11.379], ["Co", 2.972, 8.096, 5.186], ["Co", 0.991, 0.933, 10.726], ["Co", 0.991, 6.967, 4.542], ["Co", 2.972, 3.289, 13.511], ["Co", 0.991, 2.167, 12.855]], "their_moments_muB": [1.56, 1.57, 1.64, 1.64, 1.64, 1.64, 1.64, 1.65, 1.64, 1.65, 1.66, 1.66, 1.69, 1.68, 1.58, 1.76, 1.71, 1.71, 1.71, 1.88, 1.71, 1.88, 1.84, 1.86, 1.84, 1.86, 1.84, 2.04, 1.83, 1.84, 1.83, 1.83, 1.83]}, "notes_on_the_results": {"doubts": ["A start with moments didn't settle or gave no result, so a lower magnetic state may be missed."]}, "run_times": ["PBEsol relaxation of a bulk crystal, in VASP, 2 runs (2 atoms): 19 to 57 s each on 16 vCPUs (AMD EPYC).", "PBEsol bands of a bulk crystal, in VASP (2 atoms): 169 s on 16 vCPUs (AMD EPYC).", "r²SCAN relaxation of a bulk crystal, in VASP, 2 runs (2 atoms): 47 to 175 s each on 16 vCPUs (AMD EPYC).", "r²SCAN bands of a bulk crystal, in VASP (2 atoms): 511 s on 16 vCPUs (AMD EPYC).", "RPBE relaxation of a bulk crystal, in VASP, 2 runs (2 atoms): 31 to 58 s each on 16 vCPUs (AMD EPYC).", "RPBE bands of a bulk crystal, in VASP (2 atoms): 154 s on 16 vCPUs (AMD EPYC).", "PBEsol relaxation of a wire, in VASP, 3 runs (33 atoms): 793 to 2,382 s each on 32 vCPUs (AMD EPYC).", "PBEsol single point of a wire, in VASP, 3 runs (33 atoms): 978 to 9,991 s each on 32 vCPUs (AMD EPYC, Intel Xeon).", "single point or bands in VASP, with no result: 12,158 s on 32 vCPUs (Intel Xeon).", "PBEsol bands of a wire, in VASP (33 atoms): 3,409 s on 32 vCPUs (Intel Xeon).", "PBEsol single point of a bulk crystal, in VASP (2 atoms): 43 s on 16 vCPUs (AMD EPYC).", "r²SCAN bands of a wire, in VASP (33 atoms): 5,763 s on 32 vCPUs (AMD EPYC).", "r²SCAN single point of a wire, in VASP (33 atoms): 1,970 s on 32 vCPUs (Intel Xeon).", "r²SCAN single point of a bulk crystal, in VASP (2 atoms): 73 s on 16 vCPUs (AMD EPYC).", "RPBE bands of a wire, in VASP (33 atoms): 2,915 s on 32 vCPUs (Intel Xeon).", "RPBE single point of a wire, in VASP (33 atoms): 1,467 s on 32 vCPUs (AMD EPYC).", "RPBE single point of a bulk crystal, in VASP (2 atoms): 38 s on 16 vCPUs (Intel Xeon)."]}